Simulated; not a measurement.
{"material": "monolayer GeSe on Ru(11-20)", "family": "contacts to monolayer semiconductors", "design": {"channel": "GeSe", "contact": "Ru", "face": "(11-20)"}, "system": "monolayer GeSe on Ru(11-20)", "channel": "GeSe", "contact": "Ru", "contact_structure": "hcp", "contact_face": "(11-20)", "method": "One unstrained sheet on a slab of the contact, relaxed in r²SCAN+rVV10 by our DFT code, with 0.1 eV of Gaussian smearing, from a structure that the learned potential PET-MAD had chosen and relaxed. The Fermi level and the electrostatic potential are from r²SCAN+rVV10 single points in our DFT code. The work of separation is from r²SCAN+rVV10 single points on the whole and its two parts, in our DFT code. The free sheet's HSE06 band edges, from our DFT code, with corrections for spin–orbit coupling and the k-mesh from r²SCAN+rVV10 in VASP 6.6.1 (our patched build), are placed by the electrostatic potential at the sheet's innermost atoms. The values are the cells' weighted mean. The sheet can shift the work function even of this contact's underside, so that is taken from a single point on each bare slab, with the contact's atoms left in place, in r²SCAN+rVV10 in our DFT code. The change in the vacuum level is counted from that bare underside too, so it includes any change that the sheet makes by moving the contact's top atoms.", "check_against_measurements": {"summary": "Against published spectra of 18 monolayers on clean conductors (such as those of Bruix et al.), hole barriers were 0.20 eV off (root mean square, and 0.64 at worst), and the change from one channel to another 0.13 eV off, while three monolayer transistors' electron barriers (Xing et al. and Liu et al.) were 0.16 to 0.63 eV under the calculated ones. The change from one contact to another is much less sure: in those spectra it was 0.23 eV off, no better than predicting no change (0.20), and in devices, mostly of thicker flakes that were calculated as one sheet, it was 0.34 eV off against 0.42, a gain that rests on one laboratory's series, with only 5 of 14 large calculated changes measured at half their size or more. One more measured contact gave no result, as its relaxation didn't settle. A later comparison, with one spectrum each of MoSSe, WSSe, PtTe₂, phosphorene, arsenene and PbI₂ (such as that of Sakano et al.), was worse: their hole barriers were 0.38 eV off (0.73 for phosphorene), and a change of channel 0.41 eV, against 0.73 for predicting none. Beyond those, only the dichalcogenides of Mo and W, PtSe₂, InSe and GaSe were compared. The other properties, the metallic compounds and most of the other contacts weren't.", "properties": {"electron barrier": {"bar": "missed, with an error of 0.23 eV in a change of contact in spectra, against 0.20 for predicting no change, though it met the bar in devices and, over all the spectra, for a change of channel", "least_change_taken_as_resolved": "0.45 eV"}, "hole barrier": {"bar": "missed, with an error of 0.23 eV in a change of contact in spectra, against 0.20 for predicting no change, though it met the bar in devices and, over all the spectra, for a change of channel", "least_change_taken_as_resolved": "0.45 eV"}}, "failed": {"a barrier's change between two contacts, against spectra": "an error in a change of 0.23 eV, against a bar of 0.40 and 0.20 for predicting no change, though it beat that against devices"}}, "limits": "This is an ideal, clean and static contact to an undoped sheet, unlike a metal that is evaporated straight onto one. The free sheet's edges are moved rigidly, which leaves out the contact's screening of the gap and the mixing of their states. Barriers read from transistors can be far lower. Only pure Fe, Co and Ni have spin, and no charge density wave is looked for, though a contact's free top layer can relax into one. A thin slab's work function and the change in its vacuum level swing with its thickness, and the sheet can settle differently on each slab. Here the two slabs' changes are 0.02 eV apart (0.5% of the work function).", "caution": "Some of these results are doubtful; see the notes after them.", "definitions": "The electron barrier is the sheet's conduction edge less the Fermi level, and the hole barrier the Fermi level less its valence edge. The spacing is between the two facing planes of atoms. Each element of the sheet's lower face counts as a plane of its own, and the spacing is to the mean height of whichever lies lower. The work of separation parts the two without letting either relax.", "free_sheet": {"structure": "puckered", "lattice_A": [3.768, 4.628], "ionisation_energy_eV": 5.114, "electron_affinity_eV": 3.244}, "values": {"electron_barrier_eV": 0.873, "hole_barrier_eV": 0.997, "work_function_of_slab_underside_eV": 4.474, "vacuum_level_change_on_adding_sheet_eV": -0.127, "rigid_work_of_separation_J_per_m2": 4.349, "spacing_between_outer_planes_A": 1.19}, "cells": [{"contact_thickness": "6 planes", "contact_strains": [0.0127, -0.0091], "area_A2": 139.51, "weight": 0.5, "values": {"electron_barrier_eV": 0.884, "hole_barrier_eV": 0.986, "work_function_of_slab_underside_eV": 4.49, "vacuum_level_change_on_adding_sheet_eV": -0.138, "rigid_work_of_separation_J_per_m2": 4.288, "spacing_between_outer_planes_A": 1.207}, "largest_force_eV_per_A": 0.03, "structure_from_learned_potential": {"cell_A": [[0.0, 4.628, 0.0], [-30.146, 0.0, 0.0], [0.0, 0.0, 25.954]], "symbols": ["Ge", "Ge", "Se", "Se", "Ge", "Ge", "Se", "Se", "Ge", "Ge", "Se", "Se", "Ge", "Ge", "Se", "Se", "Ge", "Ge", "Se", "Se", "Ge", "Ge", "Se", "Se", "Ge", "Ge", "Se", "Se", "Ge", "Ge", "Se", "Se", "Ru", "Ru", "Ru", "Ru", "Ru", "Ru", "Ru", "Ru", "Ru", "Ru", "Ru", "Ru", "Ru", "Ru", "Ru", "Ru", "Ru", "Ru", "Ru", "Ru", "Ru", "Ru", "Ru", "Ru", "Ru", "Ru", "Ru", "Ru", "Ru", "Ru", "Ru", "Ru", "Ru", "Ru", "Ru", "Ru", "Ru", "Ru", "Ru", "Ru", "Ru", "Ru", "Ru", "Ru", "Ru", "Ru", "Ru", "Ru", "Ru", "Ru", "Ru", "Ru", "Ru", "Ru", "Ru", "Ru", "Ru", "Ru", "Ru", "Ru", "Ru", "Ru", "Ru", "Ru", "Ru", "Ru", "Ru", "Ru", "Ru", "Ru", "Ru", "Ru", "Ru", "Ru", "Ru", "Ru", "Ru", "Ru", "Ru", "Ru", "Ru", "Ru", "Ru", "Ru"], "positions_A": [[-32.15, 3.879, 14.739], [-29.944, 5.392, 17.746], [-31.826, 3.75, 17.255], [-30.032, 6.277, 15.327], [-27.974, 3.922, 14.742], [-25.951, 5.386, 17.75], [-27.947, 3.857, 17.235], [-25.912, 6.28, 15.334], [-23.793, 3.892, 14.744], [-22.05, 5.196, 17.966], [-24.022, 3.759, 17.265], [-22.009, 6.112, 15.592], [-20.301, 3.298, 14.963], [-18.12, 5.014, 18.056], [-20.12, 3.544, 17.481], [-18.021, 5.764, 15.617], [-16.377, 2.955, 15.097], [-14.472, 5.102, 18.382], [-16.265, 3.375, 17.673], [-14.072, 5.423, 15.7], [-12.561, 2.533, 14.876], [-10.865, 5.171, 18.954], [-12.702, 3.531, 18.776], [-10.831, 6.377, 16.37], [-9.115, 2.614, 14.893], [-7.268, 5.217, 18.393], [-8.993, 3.583, 18.759], [-7.577, 5.528, 15.703], [-5.439, 3.241, 15.037], [-3.612, 5.199, 18.02], [-5.456, 3.543, 17.622], [-3.75, 6.08, 15.612], [0.066, -0.002, 13.554], [-4.171, 0.057, 13.656], [-8.568, -0.071, 13.646], [-12.985, -0.1, 13.65], [-17.256, -0.027, 13.615], [-21.658, 0.068, 13.637], [-25.876, -0.001, 13.559], [-27.98, 1.663, 13.778], [-2.034, 1.642, 13.79], [-6.489, 1.602, 13.598], [-10.79, 1.42, 13.579], [-15.06, 1.583, 13.59], [-19.331, 1.59, 13.591], [-23.785, 1.654, 13.799], [0.023, 2.306, 12.244], [-4.288, 2.343, 12.29], [-8.606, 2.325, 12.242], [-12.928, 2.319, 12.223], [-17.22, 2.342, 12.256], [-21.547, 2.347, 12.28], [-25.85, 2.305, 12.245], [-27.986, 3.831, 12.168], [-2.12, 3.84, 12.186], [-6.412, 3.855, 12.273], [-10.768, 3.813, 12.287], [-15.103, 3.85, 12.251], [-19.411, 3.852, 12.271], [-23.712, 3.84, 12.183], [0.0, 4.628, 10.932], [-4.307, 4.628, 10.932], [-8.613, 4.628, 10.932], [-12.92, 4.628, 10.932], [-17.227, 4.628, 10.932], [-21.533, 4.628, 10.932], [-25.84, 4.628, 10.932], [-27.993, 1.543, 10.932], [-2.153, 1.543, 10.932], [-6.46, 1.543, 10.932], [-10.767, 1.543, 10.932], [-15.073, 1.543, 10.932], [-19.38, 1.543, 10.932], [-23.686, 1.543, 10.932], [0.0, 2.314, 9.577], [-4.307, 2.314, 9.577], [-8.613, 2.314, 9.577], [-12.92, 2.314, 9.577], [-17.227, 2.314, 9.577], [-21.533, 2.314, 9.577], [-25.84, 2.314, 9.577], [-27.993, 3.857, 9.577], [-2.153, 3.857, 9.577], [-6.46, 3.857, 9.577], [-10.767, 3.857, 9.577], [-15.073, 3.857, 9.577], [-19.38, 3.857, 9.577], [-23.686, 3.857, 9.577], [0.0, 4.628, 8.221], [-4.307, 4.628, 8.221], [-8.613, 4.628, 8.221], [-12.92, 4.628, 8.221], [-17.227, 4.628, 8.221], [-21.533, 4.628, 8.221], [-25.84, 4.628, 8.221], [-27.993, 1.543, 8.221], [-2.153, 1.543, 8.221], [-6.46, 1.543, 8.221], [-10.767, 1.543, 8.221], [-15.073, 1.543, 8.221], [-19.38, 1.543, 8.221], [-23.686, 1.543, 8.221], [0.0, 2.314, 7.0], [-4.307, 2.314, 7.0], [-8.613, 2.314, 7.0], [-12.92, 2.314, 7.0], [-17.227, 2.314, 7.0], [-21.533, 2.314, 7.0], [-25.84, 2.314, 7.0], [-27.993, 3.857, 7.0], [-2.153, 3.857, 7.0], [-6.46, 3.857, 7.0], [-10.767, 3.857, 7.0], [-15.073, 3.857, 7.0], [-19.38, 3.857, 7.0], [-23.686, 3.857, 7.0]]}, "structure_after_dft": {"cell_A": [[0.0, 4.628, 0.0], [-30.146, 0.0, 0.0], [0.0, 0.0, 25.954]], "symbols": ["Ge", "Ge", "Se", "Se", "Ge", "Ge", "Se", "Se", "Ge", "Ge", "Se", "Se", "Ge", "Ge", "Se", "Se", "Ge", "Ge", "Se", "Se", "Ge", "Ge", "Se", "Se", "Ge", "Ge", "Se", "Se", "Ge", "Ge", "Se", "Se", "Ru", "Ru", "Ru", "Ru", "Ru", "Ru", "Ru", "Ru", "Ru", "Ru", "Ru", "Ru", "Ru", "Ru", "Ru", "Ru", "Ru", "Ru", "Ru", "Ru", "Ru", "Ru", "Ru", "Ru", "Ru", "Ru", "Ru", "Ru", "Ru", "Ru", "Ru", "Ru", "Ru", "Ru", "Ru", "Ru", "Ru", "Ru", "Ru", "Ru", "Ru", "Ru", "Ru", "Ru", "Ru", "Ru", "Ru", "Ru", "Ru", "Ru", "Ru", "Ru", "Ru", "Ru", "Ru", "Ru", "Ru", "Ru", "Ru", "Ru", "Ru", "Ru", "Ru", "Ru", "Ru", "Ru", "Ru", "Ru", "Ru", "Ru", "Ru", "Ru", "Ru", "Ru", "Ru", "Ru", "Ru", "Ru", "Ru", "Ru", "Ru", "Ru", "Ru", "Ru"], "positions_A": [[-32.13, 3.871, 14.719], [-29.942, 5.314, 17.757], [-31.852, 3.688, 17.265], [-30.018, 6.26, 15.36], [-27.98, 3.908, 14.729], [-25.961, 5.318, 17.757], [-27.952, 3.776, 17.251], [-25.928, 6.266, 15.362], [-23.826, 3.883, 14.725], [-22.046, 5.148, 17.962], [-24.016, 3.7, 17.273], [-22.036, 6.105, 15.586], [-20.345, 3.253, 14.902], [-18.139, 5.002, 18.075], [-20.124, 3.531, 17.434], [-18.054, 5.779, 15.612], [-16.441, 2.917, 15.044], [-14.499, 5.079, 18.428], [-16.297, 3.38, 17.69], [-14.142, 5.348, 15.72], [-12.667, 2.458, 14.835], [-10.899, 5.108, 18.845], [-12.728, 3.468, 18.671], [-10.897, 6.219, 16.281], [-9.16, 2.642, 14.899], [-7.308, 5.204, 18.386], [-9.024, 3.529, 18.613], [-7.61, 5.603, 15.704], [-5.395, 3.195, 14.973], [-3.629, 5.151, 18.013], [-5.5, 3.551, 17.559], [-3.722, 6.076, 15.608], [0.064, 0.014, 13.575], [-4.159, 0.062, 13.65], [-8.57, -0.066, 13.654], [-12.984, -0.123, 13.665], [-17.244, -0.008, 13.63], [-21.682, 0.066, 13.633], [-25.884, 0.014, 13.577], [-27.984, 1.666, 13.768], [-2.031, 1.65, 13.76], [-6.484, 1.576, 13.594], [-10.801, 1.418, 13.582], [-15.043, 1.581, 13.609], [-19.35, 1.553, 13.576], [-23.793, 1.659, 13.772], [0.021, 2.324, 12.224], [-4.301, 2.353, 12.276], [-8.604, 2.328, 12.24], [-12.93, 2.313, 12.207], [-17.214, 2.352, 12.255], [-21.539, 2.353, 12.266], [-25.853, 2.323, 12.225], [-27.989, 3.833, 12.184], [-2.131, 3.84, 12.191], [-6.429, 3.849, 12.277], [-10.763, 3.802, 12.291], [-15.1, 3.846, 12.252], [-19.4, 3.846, 12.278], [-23.707, 3.841, 12.189], [0.0, 4.628, 10.956], [-4.307, 4.628, 10.956], [-8.613, 4.628, 10.956], [-12.92, 4.628, 10.956], [-17.227, 4.628, 10.956], [-21.533, 4.628, 10.956], [-25.84, 4.628, 10.956], [-27.993, 1.543, 10.956], [-2.153, 1.543, 10.956], [-6.46, 1.543, 10.956], [-10.767, 1.543, 10.956], [-15.073, 1.543, 10.956], [-19.38, 1.543, 10.956], [-23.686, 1.543, 10.956], [0.0, 2.314, 9.596], [-4.307, 2.314, 9.596], [-8.613, 2.314, 9.596], [-12.92, 2.314, 9.596], [-17.227, 2.314, 9.596], [-21.533, 2.314, 9.596], [-25.84, 2.314, 9.596], [-27.993, 3.857, 9.596], [-2.153, 3.857, 9.596], [-6.46, 3.857, 9.596], [-10.767, 3.857, 9.596], [-15.073, 3.857, 9.596], [-19.38, 3.857, 9.596], [-23.686, 3.857, 9.596], [0.0, 4.628, 8.236], [-4.307, 4.628, 8.236], [-8.613, 4.628, 8.236], [-12.92, 4.628, 8.236], [-17.227, 4.628, 8.236], [-21.533, 4.628, 8.236], [-25.84, 4.628, 8.236], [-27.993, 1.543, 8.236], [-2.153, 1.543, 8.236], [-6.46, 1.543, 8.236], [-10.767, 1.543, 8.236], [-15.073, 1.543, 8.236], [-19.38, 1.543, 8.236], [-23.686, 1.543, 8.236], [0.0, 2.314, 6.992], [-4.307, 2.314, 6.992], [-8.613, 2.314, 6.992], [-12.92, 2.314, 6.992], [-17.227, 2.314, 6.992], [-21.533, 2.314, 6.992], [-25.84, 2.314, 6.992], [-27.993, 3.857, 6.992], [-2.153, 3.857, 6.992], [-6.46, 3.857, 6.992], [-10.767, 3.857, 6.992], [-15.073, 3.857, 6.992], [-19.38, 3.857, 6.992], [-23.686, 3.857, 6.992]]}}, {"contact_thickness": "7 planes", "contact_strains": [0.0127, -0.0091], "area_A2": 139.51, "weight": 0.5, "values": {"electron_barrier_eV": 0.863, "hole_barrier_eV": 1.007, "work_function_of_slab_underside_eV": 4.458, "vacuum_level_change_on_adding_sheet_eV": -0.116, "rigid_work_of_separation_J_per_m2": 4.411, "spacing_between_outer_planes_A": 1.172}, "largest_force_eV_per_A": 0.026, "structure_from_learned_potential": {"cell_A": [[0.0, 4.628, 0.0], [-30.146, 0.0, 0.0], [0.0, 0.0, 27.329]], "symbols": ["Ge", "Ge", "Se", "Se", "Ge", "Ge", "Se", "Se", "Ge", "Ge", "Se", "Se", "Ge", "Ge", "Se", "Se", "Ge", "Ge", "Se", "Se", "Ge", "Ge", "Se", "Se", "Ge", "Ge", "Se", "Se", "Ge", "Ge", "Se", "Se", "Ru", "Ru", "Ru", "Ru", "Ru", "Ru", "Ru", "Ru", "Ru", "Ru", "Ru", "Ru", "Ru", "Ru", "Ru", "Ru", "Ru", "Ru", "Ru", "Ru", "Ru", "Ru", "Ru", "Ru", "Ru", "Ru", "Ru", "Ru", "Ru", "Ru", "Ru", "Ru", "Ru", "Ru", "Ru", "Ru", "Ru", "Ru", "Ru", "Ru", "Ru", "Ru", "Ru", "Ru", "Ru", "Ru", "Ru", "Ru", "Ru", "Ru", "Ru", "Ru", "Ru", "Ru", "Ru", "Ru", "Ru", "Ru", "Ru", "Ru", "Ru", "Ru", "Ru", "Ru", "Ru", "Ru", "Ru", "Ru", "Ru", "Ru", "Ru", "Ru", "Ru", "Ru", "Ru", "Ru", "Ru", "Ru", "Ru", "Ru", "Ru", "Ru", "Ru", "Ru", "Ru", "Ru", "Ru", "Ru", "Ru", "Ru", "Ru", "Ru", "Ru", "Ru", "Ru", "Ru", "Ru", "Ru"], "positions_A": [[-42.64, 2.584, 16.242], [-40.922, 5.204, 20.329], [-42.769, 3.594, 20.13], [-40.922, 6.394, 17.733], [-39.214, 2.597, 16.241], [-37.347, 5.234, 19.762], [-39.068, 3.6, 20.146], [-37.69, 5.5, 17.059], [-35.556, 3.238, 16.409], [-33.689, 5.214, 19.382], [-35.537, 3.559, 19.003], [-33.864, 6.08, 16.973], [-32.116, 3.887, 16.099], [-29.874, 5.399, 19.103], [-31.766, 3.757, 18.612], [-29.993, 6.285, 16.686], [-27.925, 3.938, 16.104], [-25.827, 5.423, 19.087], [-27.848, 3.886, 18.596], [-25.834, 6.312, 16.684], [-23.738, 3.937, 16.105], [-21.789, 5.396, 19.109], [-23.803, 3.88, 18.598], [-21.677, 6.276, 16.689], [-19.56, 3.877, 16.102], [-17.98, 5.183, 19.397], [-19.904, 3.742, 18.619], [-17.82, 6.056, 16.988], [-16.144, 3.207, 16.412], [-14.355, 5.22, 19.767], [-16.135, 3.527, 19.009], [-14.01, 5.484, 17.061], [0.094, 0.005, 14.914], [-4.153, 0.058, 15.017], [-8.553, -0.08, 15.0], [-12.981, -0.08, 15.001], [-17.374, 0.052, 15.021], [-21.62, 0.002, 14.914], [-25.833, 0.016, 14.918], [-27.953, 1.679, 15.139], [-2.015, 1.651, 15.147], [-6.481, 1.613, 14.957], [-10.771, 1.426, 14.933], [-15.051, 1.608, 14.954], [-19.512, 1.644, 15.154], [-23.717, 1.678, 15.141], [0.035, 2.307, 13.597], [-4.28, 2.342, 13.643], [-8.6, 2.325, 13.583], [-12.932, 2.326, 13.582], [-17.25, 2.341, 13.643], [-21.563, 2.307, 13.596], [-25.837, 2.308, 13.599], [-27.969, 3.838, 13.521], [-2.111, 3.843, 13.537], [-6.404, 3.86, 13.62], [-10.766, 3.818, 13.635], [-15.126, 3.858, 13.62], [-19.417, 3.841, 13.54], [-23.704, 3.836, 13.521], [0.0, 4.628, 12.293], [-4.307, 4.628, 12.293], [-8.613, 4.628, 12.293], [-12.92, 4.628, 12.293], [-17.227, 4.628, 12.293], [-21.533, 4.628, 12.293], [-25.84, 4.628, 12.293], [-27.993, 1.543, 12.293], [-2.153, 1.543, 12.293], [-6.46, 1.543, 12.293], [-10.767, 1.543, 12.293], [-15.073, 1.543, 12.293], [-19.38, 1.543, 12.293], [-23.686, 1.543, 12.293], [0.0, 2.314, 10.932], [-4.307, 2.314, 10.932], [-8.613, 2.314, 10.932], [-12.92, 2.314, 10.932], [-17.227, 2.314, 10.932], [-21.533, 2.314, 10.932], [-25.84, 2.314, 10.932], [-27.993, 3.857, 10.932], [-2.153, 3.857, 10.932], [-6.46, 3.857, 10.932], [-10.767, 3.857, 10.932], [-15.073, 3.857, 10.932], [-19.38, 3.857, 10.932], [-23.686, 3.857, 10.932], [0.0, 4.628, 9.566], [-4.307, 4.628, 9.566], [-8.613, 4.628, 9.566], [-12.92, 4.628, 9.566], [-17.227, 4.628, 9.566], [-21.533, 4.628, 9.566], [-25.84, 4.628, 9.566], [-27.993, 1.543, 9.566], [-2.153, 1.543, 9.566], [-6.46, 1.543, 9.566], [-10.767, 1.543, 9.566], [-15.073, 1.543, 9.566], [-19.38, 1.543, 9.566], [-23.686, 1.543, 9.566], [0.0, 2.314, 8.228], [-4.307, 2.314, 8.228], [-8.613, 2.314, 8.228], [-12.92, 2.314, 8.228], [-17.227, 2.314, 8.228], [-21.533, 2.314, 8.228], [-25.84, 2.314, 8.228], [-27.993, 3.857, 8.228], [-2.153, 3.857, 8.228], [-6.46, 3.857, 8.228], [-10.767, 3.857, 8.228], [-15.073, 3.857, 8.228], [-19.38, 3.857, 8.228], [-23.686, 3.857, 8.228], [0.0, 4.628, 7.0], [-4.307, 4.628, 7.0], [-8.613, 4.628, 7.0], [-12.92, 4.628, 7.0], [-17.227, 4.628, 7.0], [-21.533, 4.628, 7.0], [-25.84, 4.628, 7.0], [-27.993, 1.543, 7.0], [-2.153, 1.543, 7.0], [-6.46, 1.543, 7.0], [-10.767, 1.543, 7.0], [-15.073, 1.543, 7.0], [-19.38, 1.543, 7.0], [-23.686, 1.543, 7.0]]}, "structure_after_dft": {"cell_A": [[0.0, 4.628, 0.0], [-30.146, 0.0, 0.0], [0.0, 0.0, 27.329]], "symbols": ["Ge", "Ge", "Se", "Se", "Ge", "Ge", "Se", "Se", "Ge", "Ge", "Se", "Se", "Ge", "Ge", "Se", "Se", "Ge", "Ge", "Se", "Se", "Ge", "Ge", "Se", "Se", "Ge", "Ge", "Se", "Se", "Ge", "Ge", "Se", "Se", "Ru", "Ru", "Ru", "Ru", "Ru", "Ru", "Ru", "Ru", "Ru", "Ru", "Ru", "Ru", "Ru", "Ru", "Ru", "Ru", "Ru", "Ru", "Ru", "Ru", "Ru", "Ru", "Ru", "Ru", "Ru", "Ru", "Ru", "Ru", "Ru", "Ru", "Ru", "Ru", "Ru", "Ru", "Ru", "Ru", "Ru", "Ru", "Ru", "Ru", "Ru", "Ru", "Ru", "Ru", "Ru", "Ru", "Ru", "Ru", "Ru", "Ru", "Ru", "Ru", "Ru", "Ru", "Ru", "Ru", "Ru", "Ru", "Ru", "Ru", "Ru", "Ru", "Ru", "Ru", "Ru", "Ru", "Ru", "Ru", "Ru", "Ru", "Ru", "Ru", "Ru", "Ru", "Ru", "Ru", "Ru", "Ru", "Ru", "Ru", "Ru", "Ru", "Ru", "Ru", "Ru", "Ru", "Ru", "Ru", "Ru", "Ru", "Ru", "Ru", "Ru", "Ru", "Ru", "Ru", "Ru", "Ru"], "positions_A": [[-42.628, 2.592, 16.229], [-40.912, 5.169, 20.237], [-42.753, 3.556, 20.018], [-40.913, 6.23, 17.662], [-39.199, 2.593, 16.23], [-37.346, 5.21, 19.766], [-39.072, 3.556, 20.019], [-37.678, 5.538, 17.059], [-35.485, 3.162, 16.34], [-33.701, 5.136, 19.387], [-35.565, 3.535, 18.948], [-33.816, 6.056, 16.976], [-32.106, 3.862, 16.067], [-29.87, 5.307, 19.11], [-31.785, 3.681, 18.616], [-29.973, 6.26, 16.715], [-27.933, 3.916, 16.081], [-25.839, 5.337, 19.092], [-27.856, 3.792, 18.601], [-25.839, 6.284, 16.702], [-23.745, 3.916, 16.081], [-21.808, 5.307, 19.11], [-23.822, 3.792, 18.601], [-21.706, 6.26, 16.715], [-19.573, 3.862, 16.067], [-17.977, 5.135, 19.388], [-19.893, 3.68, 18.616], [-17.863, 6.055, 16.976], [-16.195, 3.161, 16.34], [-14.332, 5.21, 19.766], [-16.113, 3.534, 18.948], [-14.002, 5.536, 17.059], [0.089, 0.015, 14.936], [-4.15, 0.06, 15.008], [-8.548, -0.076, 15.002], [-12.985, -0.076, 15.002], [-17.382, 0.059, 15.008], [-21.621, 0.015, 14.936], [-25.839, 0.019, 14.934], [-27.952, 1.671, 15.12], [-2.019, 1.643, 15.1], [-6.47, 1.581, 14.947], [-10.766, 1.422, 14.937], [-15.062, 1.582, 14.947], [-19.514, 1.643, 15.1], [-23.727, 1.672, 15.12], [0.031, 2.319, 13.576], [-4.293, 2.352, 13.623], [-8.596, 2.328, 13.579], [-12.937, 2.328, 13.579], [-17.239, 2.352, 13.623], [-21.563, 2.319, 13.576], [-25.839, 2.318, 13.577], [-27.976, 3.838, 13.532], [-2.123, 3.843, 13.54], [-6.419, 3.852, 13.619], [-10.766, 3.803, 13.64], [-15.114, 3.852, 13.619], [-19.409, 3.843, 13.54], [-23.702, 3.838, 13.532], [0.0, 4.628, 12.31], [-4.307, 4.628, 12.31], [-8.613, 4.628, 12.31], [-12.92, 4.628, 12.31], [-17.227, 4.628, 12.31], [-21.533, 4.628, 12.31], [-25.84, 4.628, 12.31], [-27.993, 1.543, 12.31], [-2.153, 1.543, 12.31], [-6.46, 1.543, 12.31], [-10.767, 1.543, 12.31], [-15.073, 1.543, 12.31], [-19.38, 1.543, 12.31], [-23.686, 1.543, 12.31], [0.0, 2.314, 10.948], [-4.307, 2.314, 10.948], [-8.613, 2.314, 10.948], [-12.92, 2.314, 10.948], [-17.227, 2.314, 10.948], [-21.533, 2.314, 10.948], [-25.84, 2.314, 10.948], [-27.993, 3.857, 10.948], [-2.153, 3.857, 10.948], [-6.46, 3.857, 10.948], [-10.767, 3.857, 10.948], [-15.073, 3.857, 10.948], [-19.38, 3.857, 10.948], [-23.686, 3.857, 10.948], [0.0, 4.628, 9.579], [-4.307, 4.628, 9.579], [-8.613, 4.628, 9.579], [-12.92, 4.628, 9.579], [-17.227, 4.628, 9.579], [-21.533, 4.628, 9.579], [-25.84, 4.628, 9.579], [-27.993, 1.543, 9.579], [-2.153, 1.543, 9.579], [-6.46, 1.543, 9.579], [-10.767, 1.543, 9.579], [-15.073, 1.543, 9.579], [-19.38, 1.543, 9.579], [-23.686, 1.543, 9.579], [0.0, 2.314, 8.248], [-4.307, 2.314, 8.248], [-8.613, 2.314, 8.248], [-12.92, 2.314, 8.248], [-17.227, 2.314, 8.248], [-21.533, 2.314, 8.248], [-25.84, 2.314, 8.248], [-27.993, 3.857, 8.248], [-2.153, 3.857, 8.248], [-6.46, 3.857, 8.248], [-10.767, 3.857, 8.248], [-15.073, 3.857, 8.248], [-19.38, 3.857, 8.248], [-23.686, 3.857, 8.248], [0.0, 4.628, 6.994], [-4.307, 4.628, 6.994], [-8.613, 4.628, 6.994], [-12.92, 4.628, 6.994], [-17.227, 4.628, 6.994], [-21.533, 4.628, 6.994], [-25.84, 4.628, 6.994], [-27.993, 1.543, 6.994], [-2.153, 1.543, 6.994], [-6.46, 1.543, 6.994], [-10.767, 1.543, 6.994], [-15.073, 1.543, 6.994], [-19.38, 1.543, 6.994], [-23.686, 1.543, 6.994]]}}], "notes_on_the_results": {"notes": ["in the first cell, the atoms of the sheet's two lowest planes lie from 1.07 to 2.64 Å over the contact's top plane, and the barriers are means over places that differ by up to 0.74 eV", "in the second cell, the atoms of the sheet's two lowest planes lie from 1.06 to 2.65 Å over the contact's top plane, and the barriers are means over places that differ by up to 0.74 eV", "a bond in the sheet has changed by over 10%, so the barriers only say where the free sheet's edges would lie"]}, "run_times": ["starting structure from the learned potential PET-MAD, 2 runs (116 to 130 atoms): 135 to 146 s each on 16 vCPUs (AMD EPYC).", "r²SCAN+rVV10 relaxation in our DFT code, 2 runs (116 to 130 atoms): 1,220 to 1,935 s each on 60 vCPUs (AMD EPYC).", "r²SCAN+rVV10 single point in our DFT code, 2 runs (116 to 130 atoms): 338 to 454 s each on 60 vCPUs (AMD EPYC).", "r²SCAN+rVV10 single points on the whole and its two parts in our DFT code, 2 runs (116 to 130 atoms): 297 to 866 s each on 60 vCPUs (AMD EPYC).", "single point in r²SCAN+rVV10, in our DFT code (84 atoms): 171 s on 16 vCPUs (AMD EPYC).", "single point in r²SCAN+rVV10, in our DFT code (98 atoms): 357 s on 32 vCPUs (Intel Xeon)."]}